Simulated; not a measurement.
{"formula": "HfMo2Mn9", "space_group": "Cm", "property": "Bader charges", "method": {"name": "r²SCAN, with Bader's analysis of the density", "program": "our DFT code", "known_error": "In our tests on over 100 crystals, our DFT code's and VASP's mean charges of an element differed by 0.01 e in the median, and by about 0.3 e at most, in perchlorates, where our DFT code's match a calculation with all the electrons."}, "notes": ["Sites are numbered by element in the order of the structure's list, and are given only where an element's atoms differ by 0.05 e or more.", "A Bader charge is not an oxidation state: in a salt it's usually smaller, and in an alloy it also counts how the atoms share the space.", "Our own script averages the atoms' charges, and gives any maximum of the density on a bond between two like atoms of a non-metal or metalloid to those atoms.", "Electrons between the atoms, as in an electride, count as an atom's unless the density has a maximum there.", "The values leave out spin–orbit coupling.", "The remaining notes are on the crystal's structure and ground state.", "A non-collinear magnetic order, of which none was calculated, may be lower.", "r²SCAN can give a metal moments that are too large, or that the real one lacks, and can choose the wrong order.", "r²SCAN's large moments on Mn made several metals' volumes over 5% too large in our tests."], "caution": "The crystal's structure or ground state is in some doubt; see the notes after the results.", "values": {"mean_charges_e": {"Hf": 1.47, "Mo": 0.15, "Mn": -0.2}, "charges_of_unlike_sites_e": {"Mn1": -0.31, "Mn2": -0.19, "Mn3": -0.2, "Mn4": -0.2, "Mn5": -0.34, "Mn6": -0.14, "Mn7": -0.13}, "mean_basin_volumes_Å3": {"Hf": 15.0, "Mo": 17.0, "Mn": 13.2}}, "structure": {"cell": {"a": 8.372, "b": 5.014, "c": 8.507, "beta": 109.94}, "sites": [["Hf", "2a", 0, 0, 0], ["Mo", "2a", 0.1241, 0, 0.4382], ["Mo", "2a", 0.8313, 0, 0.562], ["Mn", "2a", 0.3365, 0, 0.0039], ["Mn", "2a", 0.3745, 0, 0.7361], ["Mn", "2a", 0.4774, 0, 0.501], ["Mn", "2a", 0.5671, 0, 0.2647], ["Mn", "2a", 0.6613, 0, 0.9983], ["Mn", "4b", 0.1308, 0.2459, 0.741], ["Mn", "4b", 0.3092, 0.2517, 0.261]], "relaxed_in": "r²SCAN", "starting_structure": "a calculated one from the Alexandria database"}, "ground_state": {"method": "r²SCAN", "program": "our DFT code", "energy_above_hull_meV_per_atom": 170, "magnetic_order": "ferrimagnetic", "kind_of_order_is_decided_in_this_method": false}, "notes_on_the_results": {"notes": ["The remaining notes are on the crystal's structure and ground state.", "The crystal's relaxation began in space group R-3m with 12 atoms in the primitive cell, and didn't keep that symmetry.", "The magnetic order is undecided, since the runs disagree on how the lowest states rank.", "Against the structure on which the magnetic orders were first compared, the lowest one's relaxation strains the crystal by up to 2.5% and shifts atoms by up to 0.19 Å."]}, "run_times": {"this_property": ["Our DFT code, r²SCAN single point with Bader charges (12 atoms, 500 k-points, spin-polarised): 2.8 min on 16 vCPUs (AMD EPYC)."]}}